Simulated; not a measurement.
{"formula": "Ba5Ta4O15", "space_group": "P-3m1", "property": "core-level shift in X-ray photoemission", "of": {"line": "Ba 3d", "reference": "barium, in space group 229"}, "method": {"name": "r²SCAN without spin–orbit coupling, with a core electron taken out of one atom in a supercell of 72 atoms, and the valence electrons relaxed (ΔSCF). Our own script subtracts the reference crystal's result", "program": "VASP 6.6.1, with our DFT code and pydefect 0.10.1 for a charged supercell's images", "known_error": "In our tests on 16 lines of oxides with a gap, 11 shifts were 0.4 to 1.5 eV above the measured ones, by 1.1 on average, and the others, which were Ti's and those of the narrow-gap Bi₂O₂Se, were up to 0.8 below them."}, "notes": ["The hole leaves the supercell charged. The screening part includes a correction of +0.45 eV for its periodic images, with the electrons' permittivity of 4.1 to 4.5 that our DFT code gives in r²SCAN.", "Counted from the valence band's top, as the known error's measurements of such crystals are too, a shift tells as much of that top as of the atom's charge. Counted from the Fermi level, as most spectra are, the line would lie higher by up to that top's real distance from the conduction band. The top is r²SCAN's, whose error differs between kinds of state, so a small shift between two crystals with unlike tops may be the functional's.", "The sites of Ba are numbered as the structure lists them, and a value without a site is the mean over its atoms.", "A positive shift is a higher binding energy than the reference's. The initial-state part is from the level's depth in the ground state, and the screening part is positive where the hole is screened less well than in the reference. Satellites, vibrations and surfaces are left out.", "The level's depth is from the crystal's own cell, and the screening part from two runs of the supercell with the same settings, with the hole and without. There the hole's atom is a species of its own, and the others may have softer PAW files.", "The reference was calculated at its measured structure.", "The remaining notes are on the crystal's structure and ground state.", "In a wide-gap oxide of Ti, V, Nb, Ta, Mo or W, the gap in r²SCAN is typically 0 to 15% below the measured edge of absorption, by our tests.", "With spin–orbit coupling a gap in r²SCAN is usually too narrow, so it needn't be nearer the real one than the gap without."], "values": {"binding_energy_from_the_valence_band_top_eV": 777.65, "binding_energy_shift_eV": -2.85, "initial_state_part_eV": -4.74, "screening_part_eV": 1.89, "binding_energy_from_the_valence_band_top_by_site_eV": {"Ba1": 777.56, "Ba2": 777.35, "Ba3": 777.99}, "binding_energy_shift_by_site_eV": {"Ba1": -2.94, "Ba2": -3.15, "Ba3": -2.51}, "initial_state_part_by_site_eV": {"Ba1": -4.8, "Ba2": -5.02, "Ba3": -4.43}, "screening_part_by_site_eV": {"Ba1": 1.87, "Ba2": 1.88, "Ba3": 1.91}, "counted_from": "the valence band's top", "reference_counted_from": "the Fermi level"}, "structure": {"cell": {"a": 5.8, "c": 11.85}, "sites": [["Ba", "1a", 0, 0, 0], ["Ba", "2d", "1/3", "2/3", 0.2114], ["Ba", "2d", "1/3", "2/3", 0.5681], ["Ta", "2c", 0, 0, 0.3137], ["Ta", "2d", "1/3", "2/3", 0.8962], ["O", "3e", 0.5, 0, 0], ["O", "6i", 0.1633, 0.8367, 0.3859], ["O", "6i", 0.1689, 0.8311, 0.8093]], "relaxed_in": "r²SCAN", "starting_structure": "a measured one from the Crystallography Open Database"}, "ground_state": {"method": "r²SCAN", "program": "our DFT code", "energy_above_hull_meV_per_atom": 0, "magnetic_order": "none"}, "run_times": {"this_property": ["Our DFT code, r²SCAN DFPT permittivity and Born charges with their ground state (24 atoms, 36 k-points, 36-point k-mesh for the density and further k-points of its own for the field's response): 22 s on 16 vCPUs (AMD EPYC).", "pydefect, image-charge correction: 3 s on 4 vCPUs (AMD EPYC).", "Its runs, timed or not, include those on its reference."]}}